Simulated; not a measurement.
{"material": "amorphous Si₇₀B₂₄Zr₆ oxynitride with 22% N", "family": "silicate glasses and oxynitrides", "design": {"base": "Si", "second": "Zr", "second_percent": 6, "third": "B", "third_percent": 24, "fourth": null, "fourth_percent": 0, "nitrogen": 22}, "nominal_atomic_percent": {"B": 8.91, "N": 13.83, "O": 49.04, "Si": 25.99, "Zr": 2.23}, "method": "One cell of this glass, which learned potentials quenched from the melt and DFT then relaxed. One cell's values scatter about the glass's. Springs kept the hot anions from pairing. So fast a quench leaves more disorder than a real glass has, and the composition may really crystallise or unmix. VASP then calculated the cells in r²SCAN+rVV10 at one k-point, without spin. A cell counts as relaxed if no force is over 0.15 eV/Å. A learned potential proposes how the ions follow a strain or a field, and directions in which it slides are pinned. That can leave one cell's modulus a fifth too high. The moduli are Voigt's averages, an upper bound. Neighbours are counted within 1.32 times the cation's usual distance to its three nearest anions, and their means are over the cations. The mean bond length averages each kind of bond's median. The formation energy is from the elements' crystals and molecules, whose runs had their own cutoff and k-meshes, with no correction. The electrons' responses are plain r²SCAN's. The spectrum is of independent electrons on a finer mesh, with the empty bands raised by HSE06's shift. Tauc's line is fitted where α is 30,000 to 200,000 per cm, and no gap is given where it ends well below the cells' lowest transitions. The index is at 633 nm, from ε∞ in a finite field, with that spectrum's dispersion.", "check_against_measurements": {"summary": "Against measurements on dense films and bulk glasses of oxides and oxynitrides, this method's mean error, and its root-mean-square error in a change, were: density 1% low and 5% (45 cases); Young's modulus 18% low and 21% (29 cases); index 1% high and 3% (34 cases); dielectric constant κ 3% low and 37% (76 cases); Tauc gap 13% low and 23% (31 cases, and 1 with no value). Over amorphous materials of all sorts, they were 1% high and 2% for 50 bond lengths, and 1% high and 13% for 53 coordination numbers. No formation energy or thermal conductivity was compared.", "properties": {"density": {"bar": "met", "least_change_taken_as_resolved": "12%"}, "Young's modulus": {"bar": "missed, with an error in a change of 21% (23% among films), against a bar of 11% and 64% for predicting no change", "least_change_taken_as_resolved": "26%"}, "refractive index": {"bar": "missed, with an error in a change of 4.1% among films, against a bar of 3.5% and 19% for predicting no change", "least_change_taken_as_resolved": "7%"}, "dielectric constant κ": {"bar": "missed, with an error in a change of 37% (45% among films), against a bar of 15% and 90% for predicting no change", "least_change_taken_as_resolved": "57%"}, "Tauc gap": {"bar": "missed, with an error in a change of 23%, against a bar of 9% and 39% for predicting no change", "least_change_taken_as_resolved": "26%"}, "mean bond length": {"bar": "missed, with an error in a change of 2.7% among films, against a bar of 2% and 22% for predicting no change", "least_change_taken_as_resolved": "4%"}, "mean coordination number": {"bar": "missed, with an error in a change of 13% (15% among films), against a bar of 10% and 69% for predicting no change", "least_change_taken_as_resolved": "17%"}}}, "caution": "Some of these results are doubtful; see the notes after them.", "atoms_in_the_cell": {"B": 8, "N": 14, "O": 49, "Si": 26, "Zr": 3}, "density_g_per_cm3": 2.411, "youngs_modulus_gpa": 82.039, "mean_coordination": 3.838, "mean_bond_length_angstrom": 1.663, "formation_energy_ev_per_atom": -2.445, "static_dielectric_constant": 4.787, "refractive_index": 1.592, "tauc_gap_ev": 5.995, "bulk_modulus_gpa": 46.917, "shear_modulus_gpa": 33.94, "electronic_dielectric_constant": 2.489, "hse06_gap_between_levels_at_gamma_ev": 5.188, "failures": [], "structure_from_the_learned_potential": {"cubic_cell_side_angstrom": 11.276, "positions_angstrom": {"B": [[6.985, 8.497, 5.851], [5.319, 11.231, 5.526], [1.872, 10.121, 1.955], [3.781, 11.218, 3.414], [2.023, 5.811, 0.464], [6.986, 4.364, 10.887], [0.957, 4.399, 3.882], [8.899, 4.092, 2.565]], "N": [[7.699, 4.641, 3.144], [2.934, 4.085, 7.116], [2.459, 9.343, 0.798], [5.982, 7.765, 6.423], [0.955, 6.349, 1.335], [7.984, 9.204, 5.362], [9.15, 2.774, 2.066], [2.015, 4.97, 3.425], [2.18, 4.445, 0.183], [0.467, 10.533, 2.002], [6.297, 0.122, 6.362], [9.761, 5.253, 2.291], [6.138, 5.452, 11.169], [0.842, 5.815, 6.196]], "O": [[2.742, 10.443, 3.017], [10.829, 4.039, 0.183], [9.883, 6.727, 0.039], [5.788, 5.596, 4.561], [8.652, 6.852, 4.315], [0.543, 3.101, 6.749], [1.53, 8.42, 6.614], [0.932, 3.861, 9.135], [1.053, 7.479, 4.046], [0.469, 10.429, 10.416], [9.639, 4.606, 6.637], [6.345, 3.218, 10.337], [9.332, 0.102, 2.256], [1.995, 8.702, 9.371], [4.356, 10.954, 4.704], [4.308, 0.953, 2.705], [9.884, 8.995, 3.355], [9.226, 2.039, 6.437], [3.553, 6.414, 5.711], [5.047, 8.004, 0.509], [10.481, 11.094, 4.677], [10.416, 8.015, 5.774], [2.579, 6.585, 8.082], [8.051, 7.342, 1.825], [5.29, 2.788, 7.897], [6.692, 0.931, 9.009], [8.033, 1.216, 4.184], [2.266, 1.73, 8.377], [3.178, 7.372, 2.499], [3.844, 2.251, 10.476], [4.947, 3.244, 1.569], [7.343, 3.818, 5.734], [1.283, 1.909, 10.827], [5.402, 5.27, 7.108], [8.523, 10.89, 7.658], [5.398, 7.337, 9.223], [6.307, 9.647, 8.446], [6.812, 1.363, 1.961], [7.859, 3.296, 8.254], [2.922, 11.098, 10.061], [3.909, 8.871, 7.638], [9.641, 1.572, 11.012], [11.159, 3.948, 4.468], [3.043, 6.64, 0.056], [5.729, 2.871, 3.965], [7.465, 7.769, 10.633], [8.338, 4.14, 11.142], [4.2, 4.736, 9.319], [9.274, 9.324, 0.329]], "Si": [[6.603, 4.179, 4.357], [1.969, 9.859, 10.485], [8.296, 1.369, 2.637], [5.994, 7.077, 10.746], [6.56, 2.526, 8.87], [2.475, 5.677, 6.736], [6.951, 11.032, 7.921], [8.695, 7.823, 0.381], [0.643, 7.457, 5.635], [1.699, 3.149, 7.864], [1.041, 3.52, 10.717], [3.486, 7.936, 0.986], [5.172, 6.273, 5.882], [2.471, 8.185, 7.932], [4.479, 4.183, 7.882], [10.705, 5.698, 0.984], [2.631, 1.396, 9.948], [10.508, 10.505, 3.182], [8.428, 6.182, 2.878], [5.454, 2.115, 2.534], [8.506, 3.422, 6.769], [11.133, 4.402, 6.085], [9.259, 8.304, 4.685], [1.802, 6.562, 2.902], [5.403, 8.398, 8.026], [9.39, 3.009, 0.377]], "Zr": [[10.343, 10.971, 0.318], [8.802, 0.248, 5.756], [4.285, 4.104, 11.172]]}}, "structure_relaxed_by_dft": {"cubic_cell_side_angstrom": 11.256, "positions_angstrom": {"B": [[6.964, 8.474, 5.825], [5.333, 11.244, 5.518], [1.873, 10.097, 1.956], [3.787, 11.198, 3.401], [2.027, 5.789, 0.482], [6.977, 4.37, 10.87], [0.944, 4.393, 3.872], [8.887, 4.08, 2.556]], "N": [[7.676, 4.621, 3.12], [2.919, 4.063, 7.09], [2.459, 9.306, 0.807], [5.963, 7.74, 6.406], [0.968, 6.344, 1.344], [7.945, 9.196, 5.323], [9.149, 2.763, 2.056], [2.009, 4.966, 3.434], [2.166, 4.424, 0.2], [0.473, 10.515, 1.994], [6.302, 0.161, 6.367], [9.748, 5.244, 2.29], [6.134, 5.456, 11.161], [0.825, 5.807, 6.191]], "O": [[2.745, 10.424, 3.016], [10.81, 4.041, 0.181], [9.88, 6.716, 0.034], [5.761, 5.583, 4.527], [8.62, 6.835, 4.308], [0.526, 3.091, 6.742], [1.511, 8.41, 6.623], [0.928, 3.851, 9.129], [1.053, 7.48, 4.051], [0.472, 10.391, 10.4], [9.606, 4.616, 6.64], [6.33, 3.223, 10.329], [9.321, 0.102, 2.236], [2.018, 8.667, 9.373], [4.394, 10.945, 4.674], [4.297, 0.949, 2.669], [9.854, 8.971, 3.33], [9.205, 2.051, 6.429], [3.534, 6.401, 5.686], [5.064, 7.997, 0.522], [10.467, 11.06, 4.664], [10.382, 8.013, 5.761], [2.582, 6.564, 8.064], [8.033, 7.322, 1.809], [5.266, 2.764, 7.894], [6.698, 0.926, 9.021], [8.025, 1.221, 4.176], [2.255, 1.716, 8.371], [3.187, 7.364, 2.519], [3.838, 2.259, 10.471], [4.947, 3.271, 1.572], [7.316, 3.813, 5.715], [1.273, 1.889, 10.822], [5.38, 5.248, 7.078], [8.521, 10.866, 7.646], [5.375, 7.327, 9.21], [6.306, 9.626, 8.418], [6.802, 1.364, 1.946], [7.823, 3.307, 8.242], [2.926, 11.072, 10.06], [3.904, 8.859, 7.616], [9.619, 1.59, 10.959], [11.122, 3.944, 4.465], [3.085, 6.59, 0.097], [5.703, 2.848, 3.961], [7.47, 7.751, 10.583], [8.328, 4.143, 11.116], [4.183, 4.726, 9.299], [9.267, 9.307, 0.335]], "Si": [[6.579, 4.165, 4.332], [1.976, 9.828, 10.481], [8.287, 1.365, 2.625], [5.993, 7.074, 10.724], [6.539, 2.52, 8.87], [2.464, 5.66, 6.715], [6.947, 11.021, 7.913], [8.686, 7.806, 0.37], [0.627, 7.452, 5.636], [1.688, 3.135, 7.853], [1.038, 3.502, 10.71], [3.505, 7.918, 1.003], [5.153, 6.258, 5.854], [2.473, 8.166, 7.923], [4.46, 4.165, 7.861], [10.698, 5.695, 0.992], [2.634, 1.39, 9.944], [10.494, 10.477, 3.162], [8.406, 6.162, 2.869], [5.44, 2.112, 2.515], [8.472, 3.43, 6.758], [11.096, 4.397, 6.084], [9.225, 8.294, 4.667], [1.805, 6.556, 2.914], [5.398, 8.378, 8.004], [9.376, 3.015, 0.371]], "Zr": [[10.321, 10.963, 0.298], [8.805, 0.257, 5.749], [4.276, 4.13, 11.159]]}}, "notes_on_the_results": {"known_limit": "Over the 6 cells of amorphous Si₇₀B₂₄Zr₆ oxynitride with 22% N, 8 of the 53 B atoms have only two neighbours. The learned potential's fast quench often leaves such atoms, so boron's coordination here, and the properties that depend on it, needn't be a real glass's."}, "run_times": ["melt and quench on the learned potential PET-MAD-S 1.6 (with VASP's single points, to correct its pressure), 6 runs (97 to 102 atoms): 2,485 to 4,484 s each on 4 vCPUs (Intel Xeon).", "r²SCAN+rVV10 relaxation in VASP, 6 runs (97 to 102 atoms): 206 to 489 s each on 16 vCPUs (AMD EPYC, Intel Xeon).", "r²SCAN response to a field in VASP, 4 runs (97 to 102 atoms): 696 to 1,296 s each on 16 vCPUs (AMD EPYC, Intel Xeon).", "r²SCAN response to a field in VASP (again, by damped steps, as the Born charges had missed their sum rule), 2 runs (97 atoms): 1,379 to 2,317 s each on 16 vCPUs (AMD EPYC).", "r²SCAN+rVV10 force constants in VASP, 4 runs (97 to 102 atoms): 400 to 451 s each on 16 vCPUs (AMD EPYC, Intel Xeon).", "r²SCAN+rVV10 elastic constants in VASP, 6 runs (97 to 102 atoms): 504 to 1,819 s each on 16 vCPUs (AMD EPYC, Intel Xeon).", "HSE06 levels in VASP, 4 runs (97 to 102 atoms): 101 to 230 s each on 16 vCPUs (AMD EPYC).", "r²SCAN optical spectrum in VASP, 4 runs (97 to 102 atoms): 322 to 782 s each on 16 vCPUs (AMD EPYC, Intel Xeon)."]}